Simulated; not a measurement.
{"formula": "Sc5Bi3", "space_group": "Pnma", "property": "magnetic ground state among collinear orders", "method": {"name": "r²SCAN", "program": "dft", "known_error": "On metals with no moment on V to Ni or in an f shell in our tests, it told rightly whether a magnet has a net moment or is an antiferromagnet in 4 of 7, gave moments to 7 of 18 that have no magnetic order, and made weak magnets' moments several times too large. Its competing phases and elements may have used one too. Put on one zero, their energies agreed within 0.13 meV per atom in nine of ten, but about one magnetic run in fifty ended in another state."}, "notes": ["The moments are spins alone, and a site's is that within a sphere whose radius is about 0.4 of its atom's shortest bond.", "A label such as Sc1 counts that element's sites, in the structure's order.", "The values with spin–orbit coupling rest on a further run, with no atom moved and the spins started along c. All the others leave it out."], "caution": "Some of these results are doubtful; see the notes after them.", "values": {"magnetic_order": "ferromagnetic", "kind_of_order_is_decided_in_this_method": false, "net_moment_μB_per_formula_unit": 1.41, "magnetisation_T": 0.083, "site_moments_μB": {"Sc1": 0.24, "Sc2": 0.32, "Sc3": -0.03, "Sc4": 0.19}, "spin_polarisation_at_fermi_level_percent": -10, "with_spin_orbit": {"sizes_of_spin_moments_μB": {"Sc": {"from": 0.03, "to": 0.33}}, "net_spin_moment_μB_per_formula_unit": 1.48}, "without_it_on_the_same_k_points": {"sizes_of_spin_moments_μB": {"Sc": {"from": 0.03, "to": 0.32}}, "net_spin_moment_μB_per_formula_unit": 1.4}, "list_of_orders": [{"order": "parallel spins", "energy_meV_per_magnetic_atom": 0}, {"order": "spins opposed in all of the Sc2–Sc4 pairs at 3.78 Å, none at 4.38 Å, all of the Sc4–Sc4 pairs at 5.73 Å and all of the Sc2–Sc2 pairs at 5.78 Å (0.2 μB on only 3/4 of the Sc)", "energy_meV_per_magnetic_atom": 2.3}, {"order": "spins opposed in all of the Sc2–Sc4 pairs at 3.78 Å, none at 4.38 Å, all of the Sc4–Sc4 pairs at 5.73 Å and all of the Sc2–Sc2 pairs at 5.78 Å (0.2 μB on only 1/4 of the Sc)", "energy_meV_per_magnetic_atom": 2.3}]}, "structure": {"cell": {"a": 11.322, "b": 8.936, "c": 7.814}, "sites": [["Sc", "4c", 0.006, 0.25, 0.0207], ["Sc", "4c", 0.231, 0.25, 0.324], ["Sc", "4c", 0.2878, 0.25, 0.8393], ["Sc", "8d", 0.065, 0.0645, 0.6932], ["Bi", "4c", 0.4746, 0.25, 0.0982], ["Bi", "8d", 0.1755, 0.5091, 0.064]], "relaxed_in": "r²SCAN", "starting_structure": "a calculated one from the Materials Project"}, "ground_state": {"method": "r²SCAN", "program": "dft", "energy_above_hull_meV_per_atom": 0}, "notes_on_the_results": {"notes": ["By their coarse meshes of k-points, the list's energies can be several meV off.", "The polarisation is averaged over about 0.1 eV, and is negative since it favours the minority spin.", "The magnetic order is undecided, since the lowest states are too close to rank with confidence. One of them has opposed spins and no net moment, and the values are for another. DFT often gives a metal weak moments that the real one lacks, so this one's may not be real.", "This is the lowest state found from 84 collinear starts. The list's distances and energies, per magnetic atom, are from rougher runs with fewer k-points, on the structure relaxed from parallel spins. With the full k-points, and relaxed only where that promised a gain, the best other state lies 2.3 meV per magnetic atom higher. The list leaves out further states, from +2.3 up. The atoms that count as magnetic here are 4/5 of the Sc."]}}